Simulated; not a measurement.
{"formula": "HfRuIrAl", "space_group": "F-43m", "property": "electronic permittivity and Born charges", "method": {"name": "HSE06 perturbation theory, with the ions held, on the structure from r²SCAN", "program": "dft", "known_error": "In our tests of HSE06 on 19 crystals without moments, the electronic permittivity was typically 2% from the measured one, and at worst 35% too low."}, "notes": ["The indices and the reflectance, at normal incidence, hold well below the gap and above the vibrations, and the polarisability is by Clausius and Mossotti's relation.", "The structure's stability wasn't tested in HSE06.", "The remaining notes are on the crystal's structure and ground state.", "The ground state's two gaps alone don't show whether spin–orbit coupling has inverted the bands.", "In an intermetallic compound, boride, carbide or silicide of a transition metal, the gap in r²SCAN can be too wide as well as too narrow."], "caution": "Some of these results are doubtful; see the notes after them.", "structure": {"cell": {"a": 6.249}, "sites": [["Hf", "4a", 0, 0, 0], ["Ru", "4c", 0.25, 0.25, 0.25], ["Ir", "4d", 0.75, 0.75, 0.75], ["Al", "4b", 0.5, 0.5, 0.5]], "relaxed_in": "r²SCAN", "starting_structure": "a calculated one from the Alexandria database"}, "values": {"electronic_permittivity": 26.8, "refractive_index": 5.18, "principal_refractive_indices": [5.18, 5.18, 5.18], "birefringence": 0.0, "reflectance_below_the_gap": 0.457, "electronic_polarisability_Å3_per_formula_unit": 13.0, "electronic_permittivity_tensor": [[26.8, 0, 0], [0, 26.8, 0], [0, 0, 26.8]], "born_charges_e": [{"site": "Hf", "mean": 5.28}, {"site": "Ru", "mean": -4.01}, {"site": "Ir", "mean": -4.34}, {"site": "Al", "mean": 3.06}]}, "ground_state": {"method": "r²SCAN", "program": "dft", "energy_above_hull_meV_per_atom": 0, "magnetic_order": "none"}, "notes_on_the_results": {"notes": ["Where the gap without exact exchange is narrow or closed, as it is here, HSE06's electronic permittivity can be far off.", "Spin–orbit coupling more than halves the gap in r²SCAN, so these values, which leave it out, may be far off."]}, "run_times": {"this_property": ["HSE06 single point (4 atoms, 5×5×5 k-mesh): 8 s on 16 vCPUs (AMD EPYC).", "HSE06 DFPT permittivity and Born charges with their ground state (4 atoms, 5×5×5 k-mesh, 12×12×12 non-uniform k-mesh for the field's response in a reduced basis, 3×3×3 k-mesh for the exact exchange in that response): 2.5 min on 16 vCPUs (AMD EPYC).", "Together these used 42 vCPU-minutes."]}}